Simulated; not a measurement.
{"formula": "Sr5Al6", "space_group": "P-6m2", "property": "plasma frequency and Fermi velocity", "method": {"name": "r²SCAN", "program": "The DFT code and BoltzTraP2 26.3.1", "known_error": "In our tests on 28 metals, its plasma frequencies missed the measured ones by 13% in the median and were mostly too high, most of all in the magnets Fe and FeSn, at 1.7 and 2.6 times the measured."}, "notes": ["BoltzTraP2 interpolated the bands from 864 irreducible k-points. The sums over the Fermi surface are at 300 K, without spin–orbit coupling. The plasma frequency is Drude's, unscreened. All electrons are taken to have one mean free path λ, which isn't calculated. Correlations that make electrons heavier are left out."], "values": {"plasma_frequency_eV": 2.37, "rms_fermi_velocity_1e5_m_per_s": 3.27, "resistivity_times_mean_free_path_1e-16_ohm_m2": 32.6, "lowest_plasma_frequency_eV": 2.31, "highest_plasma_frequency_eV": 2.48, "resistivity_times_mean_free_path_along_best_axis_1e-16_ohm_m2": 30.9, "resistivity_times_mean_free_path_along_worst_axis_1e-16_ohm_m2": 33.6}, "structure": {"cell": {"a": 5.836, "c": 10.794}, "sites": [["Sr", "1a", 0, 0, 0], ["Sr", "2h", "1/3", "2/3", 0.3267], ["Sr", "2i", "2/3", "1/3", 0.192], ["Al", "1c", "1/3", "2/3", 0], ["Al", "2g", 0, 0, 0.3074], ["Al", "3k", 0.8274, 0.1726, 0.5]], "relaxed_in": "r²SCAN", "starting_structure": "a calculated one from the Alexandria database"}, "ground_state": {"method": "r²SCAN", "program": "dft", "energy_above_hull_meV_per_atom": 20, "magnetic_order": "none"}, "notes_on_the_results": {"notes": ["The plasma frequency is 2.31 eV in the ab plane and 2.48 along c, with a root mean square of 2.37. On their own k-mesh, these sums have 0.58 states per eV and atom at the Fermi level.", "The resistivity times λ is 33.6 × 10⁻¹⁶ Ω m² in the ab plane and 30.9 along c, with a harmonic mean of 32.6."]}, "run_times": {"this_property": ["r²SCAN single point with band energies (11 atoms, 196 k-points, bands at 30 k-points): 16 s on 4 vCPUs (AMD EPYC).", "r²SCAN single point with band energies, 8 runs (11 atoms, 196 k-points): from 10 s (bands at 150 k-points) to 26 s (bands at 864 k-points) on 16 vCPUs (AMD EPYC), summing to 2.5 min.", "BoltzTraP2, band interpolation and Boltzmann transport, 5 runs (11 atoms, 5 bands): from 3 s (150 irreducible k-points) to 11 s (864 irreducible k-points) on 4 vCPUs (Intel Xeon), summing to 26 s.", "Together these used 42 vCPU-minutes."]}}